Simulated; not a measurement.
{"formula": "C10H17Br2N3", "space_group": "P2_1", "property": "band gap", "method": {"name": "HSE06, without phonons or spin–orbit coupling, but for the values that name the coupling", "program": "dft", "known_error": ""}, "notes": ["HSE06's band edges were sought on its k-mesh, at points where the ground state's bands lie at or near their edges, and where its own levels pointed to a narrower gap. So a place that symmetry doesn't fix is usually taken from those bands, and is only rough.", "Coordinates of k are in the reciprocal axes of the conventional cell."], "values": {"band_gap_eV": 4.0, "gap_type": "indirect", "valence_top_at": "zone-boundary point k = (0.5, 0, 0)", "conduction_bottom_at": "near k = (0.01, 0.43, 0.16)", "least_direct_gap_eV": 4.08, "least_direct_gap_at": "near k = (0.07, 0.29, −0.02)", "band_gap_with_spin_orbit_eV": 3.96}, "structure": {"cell": {"a": 10.422, "b": 6.007, "c": 10.599, "beta": 107.21}, "sites": [["C", "2a", 0.0073, -0.024, 0.1161], ["C", "2a", 0.0329, 0.1727, 0.1914], ["C", "2a", 0.0718, 0.7774, 0.7816], ["C", "2a", 0.12, 0.3918, 0.9256], ["C", "2a", 0.2266, 0.5, 0.8936], ["C", "2a", 0.2792, 0.7717, 0.4376], ["C", "2a", 0.307, 0.8238, 0.7949], ["C", "2a", 0.3397, 0.7518, 0.6708], ["C", "2a", 0.3993, 0.9276, 0.487], ["C", "2a", 0.4452, 0.9019, 0.6389], ["H", "2a", 0.0613, 0.9311, 0.7258], ["H", "2a", 0.0895, 0.8919, 0.0925], ["H", "2a", 0.1331, 0.2412, 0.2273], ["H", "2a", 0.1446, 0.2399, 0.9827], ["H", "2a", 0.1571, 0.6313, 0.544], ["H", "2a", 0.1686, 0.915, 0.55], ["H", "2a", 0.2035, 0.8283, 0.3489], ["H", "2a", 0.2751, 0.9976, 0.7855], ["H", "2a", 0.3087, 0.6015, 0.4231], ["H", "2a", 0.3623, 0.2743, 0.9887], ["H", "2a", 0.3712, 0.5775, 0.6775], ["H", "2a", 0.3667, 0.0979, 0.4595], ["H", "2a", 0.397, 0.8118, 0.8793], ["H", "2a", 0.4292, 0.4658, 0.9016], ["H", "2a", 0.4493, 0.0636, 0.6873], ["H", "2a", 0.4769, 0.8871, 0.4408], ["H", "2a", 0.4564, 0.3244, 0.3226], ["N", "2a", 0.1995, 0.6947, 0.8243], ["N", "2a", 0.2207, 0.7667, 0.5501], ["N", "2a", 0.3495, 0.4147, 0.9318], ["Br", "2a", 0.1231, 0.2701, 0.5739], ["Br", "2a", 0.3614, 0.9659, 0.1334]], "relaxed_in": "r²SCAN+rVV10", "starting_structure": "a measured one from the Crystallography Open Database"}, "ground_state": {"method": "r²SCAN+rVV10", "program": "dft", "energy_above_hull_meV_per_atom": 139, "band_gap_eV": 3.2, "magnetic_order": "none"}, "notes_on_the_results": {"notes": ["The gap with spin–orbit coupling is HSE06's, less the 0.04 eV that the coupling takes from the gap in r²SCAN on this structure.", "The remaining notes are on the crystal's structure and ground state.", "Its volume ends 6% smaller than in the measured structure from which it began. The calculation leaves out thermal and zero-point expansion."]}, "run_times": {"this_property": ["HSE06 single point with band energies (64 atoms, 12 k-points, bands at 8 k-points): 83 s on 16 vCPUs (Intel Xeon).", "r²SCAN single point, 2 runs (64 atoms): 25 s (16 k-points) and 41 s (54 k-points) on 16 vCPUs (Intel Xeon).", "r²SCAN single point with band energies, 3 runs (64 atoms, 16 k-points): from 27 s (bands at 8 k-points) to 62 s (bands at 51 k-points) on 16 vCPUs (Intel Xeon), summing to 2.3 min.", "r²SCAN+SOC single point with band energies (64 atoms, 16 k-points, with a search for the band edges over many further k-points): 3.9 min on 16 vCPUs (Intel Xeon).", "Together these used 2.3 vCPU-hours.", "Of these, the runs added for a study of the band edges with spin–orbit coupling (methods run: r²SCAN, r²SCAN+SOC) used 1.9 vCPU-hours.", "A calculation may also rest on runs that weren't added for it."]}}